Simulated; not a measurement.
{"formula": "BaPtSn", "space_group": "C2/m", "property": "plasma frequency and Fermi velocity", "method": {"name": "r²SCAN", "program": "The DFT code and BoltzTraP2 26.3.1", "known_error": "In our tests on 28 metals, its plasma frequencies missed the measured ones by 13% in the median and were mostly too high, most of all in the magnets Fe and FeSn, at 1.7 and 2.6 times the measured."}, "notes": ["BoltzTraP2 interpolated the bands from 2482 irreducible k-points. The sums over the Fermi surface are at 300 K, without spin–orbit coupling. The plasma frequency is Drude's, unscreened. All electrons are taken to have one mean free path λ, which isn't calculated. Correlations that make electrons heavier are left out."], "values": {"plasma_frequency_eV": 3.24, "rms_fermi_velocity_1e5_m_per_s": 5.09, "resistivity_times_mean_free_path_1e-16_ohm_m2": 26.4, "lowest_plasma_frequency_eV": 1.97, "highest_plasma_frequency_eV": 3.97, "resistivity_times_mean_free_path_along_best_axis_1e-16_ohm_m2": 17.5, "resistivity_times_mean_free_path_along_worst_axis_1e-16_ohm_m2": 57.8}, "structure": {"cell": {"a": 12.523, "b": 4.692, "c": 6.08, "beta": 99.7}, "sites": [["Ba", "4i", 0.1182, 0, 0.3278], ["Pt", "4i", 0.2044, 0, 0.8747], ["Sn", "4i", 0.3978, 0, 0.1662]], "relaxed_in": "r²SCAN", "starting_structure": "a calculated one from the Alexandria database"}, "ground_state": {"method": "r²SCAN", "program": "dft", "energy_above_hull_meV_per_atom": 62, "magnetic_order": "none"}, "notes_on_the_results": {"notes": ["The plasma frequency is 3.97 eV along b, 3.43 normal to the bc plane and 1.97 along c, with a root mean square of 3.24. On their own k-mesh, these sums have 0.45 states per eV and atom at the Fermi level.", "The resistivity times λ is 17.5 × 10⁻¹⁶ Ω m² along b, 25.5 at 4° from the normal to the bc plane and 57.8 at 4° from c, with a harmonic mean of 26.4.", "The remaining notes are on the crystal's structure and ground state.", "The crystal lies 62 meV per atom above another structure of this formula, one built by analogy with a form of BaPtGe, in space group P2_13."]}, "run_times": {"this_property": ["r²SCAN single point with band energies, 8 runs (6 atoms, 288 k-points): from 6 s (bands at 137 k-points) to 18 s (bands at 1,241 k-points) on 16 vCPUs (AMD EPYC), summing to 1.8 min.", "BoltzTraP2, band interpolation and Boltzmann transport, 4 runs (6 atoms, 4 bands): from 3 s (321 irreducible k-points) to 31 s (2,482 irreducible k-points) on 4 vCPUs (AMD EPYC), summing to 45 s.", "Together these used 32 vCPU-minutes."]}}